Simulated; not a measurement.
{"formula": "Rh4Cu15Au", "space_group": "P4/mmm", "property": "electric field gradients and quadrupole couplings", "method": {"name": "r²SCAN", "program": "dft", "known_error": "In our tests on 74 crystals, 83 quadrupole couplings of various elements lay typically 10% from the measured ones, and within 25% four times in five, though small ones can be far off."}, "notes": ["Spin–orbit coupling is left out, which can move the gradients at and beside Au. In our tests it moved some heavy elements' by next to nothing, and Bi's in Bi₂Se₃ by over half."], "caution": "Some of these results are doubtful; see the notes after them.", "structure": {"cell": {"a": 3.667, "c": 18.305}, "sites": [["Rh", "2g", 0, 0, 0.2038], ["Rh", "2g", 0, 0, 0.4017], ["Cu", "1c", 0.5, 0.5, 0], ["Cu", "2e", 0, 0.5, 0.5], ["Cu", "2h", 0.5, 0.5, 0.203], ["Cu", "2h", 0.5, 0.5, 0.4011], ["Cu", "4i", 0, 0.5, 0.1045], ["Cu", "4i", 0, 0.5, 0.3025], ["Au", "1a", 0, 0, 0]], "relaxed_in": "r²SCAN", "starting_structure": "a calculated one from the Alexandria database"}, "values": {"sites": null}, "ground_state": {"method": "r²SCAN", "program": "dft", "energy_above_hull_meV_per_atom": 29, "magnetic_order": "none"}, "notes_on_the_results": {"notes": ["The gradients are for atoms at rest. Vzz is the tensor's principal value of largest size, in 10²¹ V/m², and η its asymmetry. C_Q is the size of eQVzz/h, for ¹⁹⁷Au, which has spin 3/2 and Q = +547 mb (Stone, IAEA, INDC(NDS)-0833, 2021). A site's number counts its element's sites in the structure's order. None is given as a value, since a gradient at Au didn't settle.", "The gradient at Au didn't settle, since its Vzz of about −0.19 changes by 0.08 on a coarser mesh of k-points.", "Vzz at other sites: Rh1 −1.00, Rh2 +0.84, Cu1 +1.86, Cu2 +1.01, Cu3 +1.77, Cu4 +1.65, Cu5 +1.95, Cu6 +1.64.", "At another element's site that isn't called unsure, a coarser mesh of k-points may change the gradient by up to a quarter, or by 0.04 × 10²¹ V/m² where it is small."]}, "run_times": {"this_property": ["r²SCAN single point with electric field gradients, 2 runs (20 atoms, 800 eV cutoff): 77 s (864 k-points) and 1.9 min (392 k-points) on 16 vCPUs."]}}